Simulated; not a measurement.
{"stack_from_the_bottom_up": "C54 TiSi2(001) | 4 atomic planes of Ti(0001) | C54 TiSi2(001)", "subject": "The electrical resistance and the adhesion of a thin crystalline layer between two conductors, as at the floor of a via in a chip's wiring.", "series": ["Conductors on both sides of 4 atomic planes of Ti(0001) (what changes is the conductor, and with it the match of the lattices)", "C54 TiSi2(001) | 4 atomic planes of Ti(0001) | another conductor (what changes is that conductor, and with it the match of the lattices)", "Liners between two crystals of C54 TiSi2(001) (what changes is the liner, which is one sheet, a film of about 1 nm, or a few such films)"], "method": {"structure": "Plane-wave PAW r²SCAN in our DFT code, at 0 K, with a smooth cutoff centred on 450 eV and no spin–orbit coupling. The slab has 286 atoms and 139 Å², with vacuum beyond it and a dipole correction. Its crystals share one plane lattice, at which each bulk was relaxed along the normal. Each lead's outer planes keep that bulk's spacing, and the upper ones move as one block. The rest was relaxed with 8 k-points in the plane and 0.2 eV of Gaussian smearing, with spin. The candidate forms were ranked without spin, and only the lowest few were tried with it.", "search": "The learned potentials PET-MAD-XS and PET-MAD proposed forms, in 1,125 relaxations and short anneals. Those varied each crystal's translation and twin, and the number of each lead's atoms at its face (by whole formula units), which come from or go to its bulk. The first, independent searches ended 0.01 and 0.17 J/m² over PET-MAD's lowest, and others went on from their forms, so a lower one may well exist. r²SCAN relaxed 7 forms, and the lowest that kept both leads' crystals whole is given. The faces, their terminations and orientation, and the repeat were chosen, and not searched. The interfaces were kept sharp, so mixing and reaction weren't tried.", "resistance": "Landauer transmission at zero bias between two semi-infinite perfect crystals, from plane-wave PAW DFT in our DFT code, in r²SCAN, PBEsol and LDA, all on one structure. The junction's potential comes from a slab of 517 atoms, with about 15 Å or more of each crystal, k-points that span 38 Å or more, a Gaussian smearing of 0.1 eV and no search for lower electronic states. Each crystal's potential comes from a bulk run of its own. The plane waves fade out smoothly around 360 eV in r²SCAN, 330 eV in PBEsol and 450 eV in LDA. The conductance per area, G, is averaged over the electrons' energies at 300 K, with the atoms at rest, and is summed over 52 inequivalent k-points in r²SCAN, on a fixed mesh of 10×10. With G₁ and G₂ the perfect crystals' ballistic conductances, the specific resistance is 1/G − (1/G₁ + 1/G₂)/2, a formula that takes the arriving electrons' directions to be randomised. G is both spins' sum, as if they mixed freely in the crystals. 1 fΩ m² is 10⁻¹⁵ Ω m².", "adhesion": "The work of adhesion parts two materials. A bare lead is left with a perfect, pure face, for which any atoms come from or go to its bulk, and a film stays on its other side. The stack has the same layers from both ends, so only its upper side was parted. Each half keeps the stack's plane lattice, and was shaken and relaxed by r²SCAN, with no search for reconstructions. The energies are single points with 12 k-points and 0.15 eV of smearing, extrapolated to none, each with a search for lower electronic states, which tries other magnetic orders in r²SCAN only. PBEsol and RPBE use r²SCAN's structures, scaled evenly to their own mean volume of the two leads."}, "checks_and_errors": {"resistance": "This method missed its lab check. On sharp joins of 27 pairs of elemental metals, the main method differed from the resistances measured in cold, mostly sputtered multilayers by a factor of 1.8 on average, with 16 too high, and several off by over threefold. A magnet counted by a quarter of the sum of its two spins' resistances. Without the 4 pairs that mix most in those samples the mean factor was 1.6. Where two pairs' measurements differ by over 75%, it ordered them rightly 83% of the time. Through a layer of h-BN it was many orders of magnitude under the one measurement, whose transferred sheet may not have been in clean contact. We found no usable measurement for a conducting liner, a residue or a compound's join. As a second code, SIESTA with TBtrans repeated 88 of our smaller junctions in PBEsol, on the same structures and by the same formula. Of those, 53 had a liner or residue, and 81 were drawn at random. It gave no result on 2 more. It hadn't finished 2 more. Our DFT code's whole resistance differed from SIESTA's by a median 1.9%, and by at most 17%.", "adhesion": "Works of adhesion missed our lab check, on 12 similar pairs, nearly all with Cu. Clean cells at 0 K differed from the measurements, most of which were made hot, by 99% of their size on average (10 too high).", "our_tests_of_these_stacks": "In 12 stacks, longer leads with refined k-points moved the resistance by under 4%, but by 9% through graphene. In eight, denser k-points moved the work by under 1%. Relaxing 4 Å more of each lead moved the work by up to 3%, and the resistance by up to 4% in six joins and by 5, 9 and 21% through three crystalline films. In 11 such stacks drawn at random, a search of twice the effort from another seed found a form over 0.01 J/m² lower once, by 0.08 J/m². The match matters more: Mo(001) | TiN(001) | Mo(001) had about three times the resistance and twice the adhesion with Mo[100] along TiN[110], atom for atom, as with their cube axes aligned, at 8:9 cells. ", "limits": "The film has no vacancies or grain boundaries, and its atoms are at rest, so it lacks a real film's own resistivity, and its resistance needn't rise with its thickness. A real liner is often amorphous, off its formula or oxidised. A small repeat has no widely spaced misfit dislocations, and fixes the crystals' orientation and strain."}, "layers_in_r²SCAN": {"lower TiSi2": {"crystal": "C54", "axes_of_its_indices_A": [4.8, 8.2, 8.5], "surface_cells": 7, "principal_strains_in_the_plane_percent": [0.6, 0.4], "strain_along_the_normal_percent": -0.1}, "Ti": {"crystal": "hcp", "surface_cells": 19, "principal_strains_in_the_plane_percent": [-0.8, -1.2], "height_from_its_lowest_atom_to_its_highest_A": 8.25, "mean_and_largest_distance_of_an_atom_from_its_crystal's_site_A": [0.25, 0.7], "least_angle_between_its_closest_rows_and_those_of_the_crystal_below_deg": 11}, "upper TiSi2": {"crystal": "C54", "axes_of_its_indices_A": [4.8, 8.2, 8.5], "surface_cells": 7, "principal_strains_in_the_plane_percent": [0.6, 0.4], "strain_along_the_normal_percent": -0.1, "least_angle_between_its_closest_rows_and_those_of_the_crystal_below_deg": 11}, "atoms_added_to_the_lower_and_the_upper_lead's_perfect_face": [0, 0]}, "resistance": {"by_method": {"r²SCAN": {"specific_resistance_fOhm_m2": 4.25, "conductance_per_fOhm_m2": 0.163, "perfect_crystal's_ballistic_conductance_per_fOhm_m2": 0.531, "percent_of_channels_reflected": 69.3, "specific_resistance_by_spin_fOhm_m2": {"up": 8.49, "down": 8.5}, "change_in_the_resistance_on_every_other_k_point_percent": -0.8}, "PBEsol": {"specific_resistance_fOhm_m2": 3.65, "conductance_per_fOhm_m2": 0.1809, "perfect_crystal's_ballistic_conductance_per_fOhm_m2": 0.531, "percent_of_channels_reflected": 65.9, "specific_resistance_by_spin_fOhm_m2": {"up": 7.3, "down": 7.3}, "change_in_the_resistance_on_every_other_k_point_percent": -2.2}, "LDA": {"specific_resistance_fOhm_m2": 3.63, "conductance_per_fOhm_m2": 0.1815, "perfect_crystal's_ballistic_conductance_per_fOhm_m2": 0.531, "percent_of_channels_reflected": 65.8, "specific_resistance_by_spin_fOhm_m2": {"up": 7.26, "down": 7.26}, "change_in_the_resistance_on_every_other_k_point_percent": -1.7}}, "range_across_methods_as_percent_of_their_mean": 16.3, "what_it_adds_to_a_via_of_10_by_10_nm_in_r²SCAN_ohm": 42.5, "spin": "r²SCAN's resistance is with spin, and with moments of up to 0.6 μB at or near the film. Without spin the same structure has 3.75 fΩ m² (12% less). PBEsol and LDA lost those moments, which may be an artefact of r²SCAN, so the value without spin is the one to compare across methods.", "r²SCAN_without_spin": {"specific_resistance_fOhm_m2": 3.75, "conductance_per_fOhm_m2": 0.1776, "perfect_crystal's_ballistic_conductance_per_fOhm_m2": 0.531, "percent_of_channels_reflected": 66.6, "change_in_the_resistance_on_every_other_k_point_percent": -1.1}}, "adhesion": {"Ti | upper TiSi2": {"work_of_adhesion_J_m2": {"r²SCAN": 3.73, "PBEsol": 3.99, "RPBE": 3.26}, "work_functions_of_the_parted_faces_in_r²SCAN_eV": {"lower half": 4.04, "upper half": 3.69}}}, "other_low_forms": [{"r²SCAN_energy_over_the_given_form_J_m2": 0.012, "r²SCAN_specific_resistance_fOhm_m2": 4.44}], "with_copper_for_comparison": {"Cu(111) | 4 atomic planes of Ti(0001) | Cu(111)": {"specific_resistance_fOhm_m2": {"r²SCAN": 4.98, "PBEsol": 4.11, "LAK": 5.56}, "work_of_adhesion_J_m2": {"r²SCAN": 3.36, "PBEsol": 3.64, "RPBE": 2.73}}}, "bonds_and_charges_in_r²SCAN": {"lower TiSi2 | Ti": {"spacing_of_the_two_first_layers_A": 2.15, "their_ranges_of_heights_A": [0.83, 1.06], "pairs_of_the_two_materials": {"Si-Ti": {"shortest_A": 2.49, "within_3.07_A": {"per_nm2": 31.7, "mean_A": 2.69}}, "Ti-Ti": {"shortest_A": 2.62, "within_3.48_A": {"per_nm2": 18.0, "mean_A": 3.01}}}, "atoms_at_the_interface": {"lower TiSi2": {"Si": {"atoms": 14, "mean_hirshfeld_moment_muB": 0.0}, "Ti": {"atoms": 7, "mean_hirshfeld_moment_muB": -0.02}}, "Ti": {"Ti": {"atoms": 19, "mean_hirshfeld_moment_muB": 0.02}}}}, "Ti | upper TiSi2": {"spacing_of_the_two_first_layers_A": 2.15, "their_ranges_of_heights_A": [1.06, 0.83], "pairs_of_the_two_materials": {"Ti-Si": {"shortest_A": 2.49, "within_3.07_A": {"per_nm2": 31.7, "mean_A": 2.69}}, "Ti-Ti": {"shortest_A": 2.62, "within_3.48_A": {"per_nm2": 18.0, "mean_A": 3.01}}}, "atoms_at_the_interface": {"Ti": {"Ti": {"atoms": 19, "mean_hirshfeld_moment_muB": -0.02}}, "upper TiSi2": {"Si": {"atoms": 14, "mean_hirshfeld_moment_muB": 0.0}, "Ti": {"atoms": 7, "mean_hirshfeld_moment_muB": 0.02}}}}, "the leads' deeper relaxed planes": {"lower TiSi2": {"Si": {"atoms": 28, "mean_hirshfeld_moment_muB": 0.0}, "Ti": {"atoms": 14, "mean_hirshfeld_moment_muB": 0.0}}, "upper TiSi2": {"Si": {"atoms": 28, "mean_hirshfeld_moment_muB": 0.0}, "Ti": {"atoms": 14, "mean_hirshfeld_moment_muB": 0.0}}}}, "notes": ["In PBEsol and LDA: some or all of the moments that the run started with faded.", "The largest moment between the leads is 0.6 μB in r²SCAN, 0.0 μB in PBEsol and 0.0 μB in LDA.", "r²SCAN found moments of up to 0.5 μB in the stack, 1.5 μB in the lower half and 0.4 μB in the upper half, counting the slab's far faces.", "RPBE found moments of up to 1.1 μB in the lower half, counting the slab's far faces."], "structure": {"about": "The relaxed slab. Its first 42 atoms and its next 42 are perfect crystal, which the lower and the upper lead continue.", "cell_A": [[12.6462, 0.0, 0.0], [6.3069, 10.9922, 0.0], [0.0, 0.0, 43.0]], "atoms_A": [["Si", 14.479, 5.241, 8.628], ["Si", 13.568, 9.952, 8.628], ["Si", 6.351, 3.671, 8.628], ["Si", 5.441, 8.382, 8.628], ["Si", 10.87, 2.1, 8.628], ["Si", 9.96, 6.811, 8.628], ["Si", 2.743, 0.53, 8.628], ["Si", 13.512, 2.611, 8.628], ["Si", 12.602, 7.322, 8.628], ["Si", 5.385, 1.04, 8.628], ["Si", 4.474, 5.751, 8.628], ["Si", 16.21, 10.462, 8.628], ["Si", 8.993, 4.181, 8.628], ["Si", 8.083, 8.892, 8.628], ["Ti", 11.736, 4.711, 8.628], ["Ti", 10.826, 9.422, 8.628], ["Ti", 3.609, 3.141, 8.628], ["Ti", 15.345, 7.852, 8.628], ["Ti", 8.127, 1.57, 8.628], ["Ti", 7.217, 6.281, 8.628], ["Ti", 0.0, 0.0, 8.628], ["Si", 2.67, 4.181, 6.5], ["Si", 14.406, 8.892, 6.5], ["Si", 7.189, 2.611, 6.5], ["Si", 6.279, 7.322, 6.5], ["Si", 11.708, 1.04, 6.5], ["Si", 10.798, 5.751, 6.5], ["Si", 9.887, 10.462, 6.5], ["Si", 12.674, 3.671, 6.5], ["Si", 11.764, 8.382, 6.5], ["Si", 4.547, 2.1, 6.5], ["Si", 16.283, 6.811, 6.5], ["Si", 9.066, 0.53, 6.5], ["Si", 8.156, 5.241, 6.5], ["Si", 7.245, 9.952, 6.5], ["Ti", 13.54, 6.281, 6.5], ["Ti", 6.323, 0.0, 6.5], ["Ti", 5.413, 4.711, 6.5], ["Ti", 17.149, 9.422, 6.5], ["Ti", 9.932, 3.141, 6.5], ["Ti", 9.021, 7.852, 6.5], ["Ti", 1.804, 1.57, 6.5], ["Ti", 5.446, 1.594, 32.966], ["Ti", 12.663, 7.875, 32.966], ["Ti", 13.573, 3.164, 32.966], ["Ti", 8.144, 9.445, 32.966], ["Ti", 9.054, 4.734, 32.966], ["Ti", 9.965, 0.023, 32.966], ["Ti", 4.536, 6.305, 32.966], ["Si", 6.312, 4.204, 32.966], ["Si", 13.529, 10.486, 32.966], ["Si", 14.439, 5.775, 32.966], ["Si", 2.703, 1.064, 32.966], ["Si", 9.92, 7.345, 32.966], ["Si", 10.83, 2.634, 32.966], ["Si", 5.401, 8.915, 32.966], ["Si", 3.67, 3.694, 32.966], ["Si", 10.887, 9.975, 32.966], ["Si", 11.797, 5.264, 32.966], ["Si", 12.707, 0.553, 32.966], ["Si", 7.278, 6.835, 32.966], ["Si", 8.189, 2.124, 32.966], ["Si", 15.406, 8.405, 32.966], ["Ti", 7.25, 3.164, 35.094], ["Ti", 14.467, 9.445, 35.094], ["Ti", 2.731, 4.734, 35.094], ["Ti", 3.642, 0.023, 35.094], ["Ti", 10.859, 6.305, 35.094], ["Ti", 11.769, 1.594, 35.094], ["Ti", 6.34, 7.875, 35.094], ["Si", 5.474, 5.264, 35.094], ["Si", 6.384, 0.553, 35.094], ["Si", 13.601, 6.835, 35.094], ["Si", 1.866, 2.124, 35.094], ["Si", 9.083, 8.405, 35.094], ["Si", 9.993, 3.694, 35.094], ["Si", 17.21, 9.975, 35.094], ["Si", 4.507, 2.634, 35.094], ["Si", 11.725, 8.915, 35.094], ["Si", 12.635, 4.204, 35.094], ["Si", 7.206, 10.486, 35.094], ["Si", 8.116, 5.775, 35.094], ["Si", 9.026, 1.064, 35.094], ["Si", 16.243, 7.345, 35.094], ["Si", 9.696, 10.576, 15.127], ["Si", 3.582, 3.393, 14.809], ["Si", 14.03, 9.119, 15.251], ["Si", 8.343, 1.24, 14.934], ["Si", 6.338, 7.857, 15.574], ["Si", 11.753, 1.065, 15.205], ["Si", 10.906, 5.72, 15.157], ["Si", 7.321, 9.989, 15.132], ["Si", 12.867, 3.76, 15.128], ["Si", 11.553, 8.358, 15.186], ["Si", 5.906, 2.611, 14.876], ["Si", 3.371, 5.61, 15.635], ["Si", 16.213, 10.467, 15.305], ["Si", 8.435, 5.033, 15.152], ["Ti", 1.715, 1.593, 14.931], ["Ti", 13.506, 6.424, 15.121], ["Ti", 6.015, 0.007, 14.972], ["Ti", 5.836, 5.325, 14.889], ["Ti", 16.34, 7.99, 14.979], ["Ti", 10.172, 3.128, 14.997], ["Ti", 8.924, 7.716, 15.067], ["Si", 2.181, 2.879, 12.844], ["Si", 14.143, 7.637, 12.998], ["Si", 6.771, 1.262, 12.844], ["Si", 5.919, 6.045, 12.611], ["Si", 17.595, 10.667, 12.978], ["Si", 10.456, 4.504, 12.919], ["Si", 9.461, 9.177, 12.984], ["Si", 1.208, 0.162, 12.915], ["Si", 13.131, 5.016, 12.963], ["Si", 12.077, 9.623, 12.913], ["Si", 5.02, 3.617, 12.801], ["Si", 16.707, 8.133, 12.625], ["Si", 9.514, 1.882, 12.86], ["Si", 8.515, 6.451, 12.946], ["Ti", 12.185, 2.332, 12.976], ["Ti", 11.292, 7.074, 12.942], ["Ti", 4.087, 0.887, 13.015], ["Ti", 3.233, 5.561, 12.958], ["Ti", 14.86, 10.236, 13.004], ["Ti", 7.659, 3.844, 12.989], ["Ti", 6.72, 8.558, 12.985], ["Si", 3.122, 1.818, 10.807], ["Si", 14.864, 6.561, 10.81], ["Si", 7.637, 0.243, 10.782], ["Si", 6.8, 4.904, 10.722], ["Si", 5.801, 9.666, 10.786], ["Si", 11.244, 3.386, 10.791], ["Si", 10.318, 8.111, 10.798], ["Si", 13.138, 1.308, 10.791], ["Si", 12.246, 6.036, 10.793], ["Si", 11.307, 10.756, 10.807], ["Si", 4.04, 4.499, 10.74], ["Si", 15.771, 9.217, 10.735], ["Si", 8.623, 2.881, 10.797], ["Si", 7.713, 7.578, 10.789], ["Ti", 13.997, 3.948, 10.77], ["Ti", 13.087, 8.636, 10.804], ["Ti", 5.855, 2.361, 10.758], ["Ti", 4.958, 7.067, 10.639], ["Ti", 10.385, 0.765, 10.784], ["Ti", 9.487, 5.492, 10.785], ["Ti", 8.539, 10.192, 10.792], ["Ti", 14.947, 6.42, 17.728], ["Ti", 12.436, 5.125, 17.301], ["Ti", 9.825, 4.462, 17.311], ["Ti", 7.577, 3.028, 16.789], ["Ti", 4.315, 1.546, 16.67], ["Ti", 1.838, 0.362, 17.282], ["Ti", 18.156, 10.126, 17.044], ["Ti", 15.603, 9.12, 17.452], ["Ti", 12.909, 8.319, 17.396], ["Ti", 10.472, 7.061, 17.409], ["Ti", 7.382, 5.981, 17.321], ["Ti", 4.976, 4.259, 17.196], ["Ti", 2.137, 3.57, 17.023], ["Ti", 12.35, 2.318, 17.393], ["Ti", 9.829, 1.275, 17.145], ["Ti", 7.242, 0.061, 17.282], ["Ti", 10.618, 9.734, 17.308], ["Ti", 7.972, 8.691, 17.535], ["Ti", 4.906, 7.1, 17.467], ["Ti", 16.214, 7.709, 19.919], ["Ti", 13.445, 6.574, 19.836], ["Ti", 10.949, 5.428, 19.767], ["Ti", 8.13, 4.246, 19.457], ["Ti", 5.634, 2.944, 19.36], ["Ti", 2.892, 1.971, 19.337], ["Ti", 12.876, 0.629, 19.54], ["Ti", 16.549, 10.64, 19.5], ["Ti", 13.918, 9.416, 19.722], ["Ti", 11.171, 8.334, 19.775], ["Ti", 8.605, 7.041, 19.666], ["Ti", 5.853, 5.936, 19.734], ["Ti", 3.268, 4.777, 19.631], ["Ti", 13.305, 3.723, 19.579], ["Ti", 10.571, 2.574, 19.527], ["Ti", 7.989, 1.398, 19.495], ["Ti", 5.235, 0.166, 19.492], ["Ti", 8.945, 10.086, 19.73], ["Ti", 6.134, 8.749, 19.594], ["Ti", 15.157, 6.5, 22.233], ["Ti", 12.661, 5.199, 22.137], ["Ti", 9.841, 4.017, 21.827], ["Ti", 7.345, 2.871, 21.758], ["Ti", 4.577, 1.737, 21.675], ["Ti", 2.01, 0.696, 22.0], ["Ti", 18.152, 10.352, 21.864], ["Ti", 15.555, 9.279, 22.103], ["Ti", 12.802, 8.047, 22.099], ["Ti", 10.22, 6.871, 22.067], ["Ti", 7.486, 5.722, 22.015], ["Ti", 4.877, 4.667, 21.962], ["Ti", 2.292, 3.509, 21.859], ["Ti", 12.186, 2.404, 21.928], ["Ti", 9.62, 1.111, 21.819], ["Ti", 6.873, 0.029, 21.872], ["Ti", 10.549, 9.798, 22.094], ["Ti", 7.914, 8.816, 22.054], ["Ti", 5.252, 7.474, 22.257], ["Ti", 16.476, 7.899, 24.924], ["Ti", 13.214, 6.417, 24.805], ["Ti", 10.965, 4.983, 24.282], ["Ti", 8.354, 4.319, 24.293], ["Ti", 5.844, 3.025, 23.866], ["Ti", 3.238, 2.345, 24.127], ["Ti", 12.819, 0.755, 24.059], ["Ti", 16.48, 10.704, 24.286], ["Ti", 13.547, 9.384, 24.312], ["Ti", 10.962, 8.169, 24.449], ["Ti", 8.44, 7.127, 24.201], ["Ti", 6.008, 5.876, 24.571], ["Ti", 3.168, 5.187, 24.397], ["Ti", 13.409, 3.465, 24.272], ["Ti", 10.319, 2.384, 24.185], ["Ti", 7.882, 1.126, 24.198], ["Ti", 5.188, 0.327, 24.142], ["Ti", 8.941, 10.311, 24.55], ["Ti", 6.306, 9.083, 24.311], ["Si", 17.402, 9.862, 26.467], ["Si", 4.562, 6.052, 26.784], ["Si", 6.761, 0.327, 26.343], ["Si", 12.448, 8.205, 26.66], ["Si", 1.806, 1.589, 26.02], ["Si", 9.038, 8.38, 26.39], ["Si", 9.885, 3.725, 26.436], ["Si", 7.131, 10.448, 26.461], ["Si", 7.924, 5.685, 26.466], ["Si", 9.238, 1.088, 26.408], ["Si", 14.885, 6.835, 26.717], ["Si", 4.773, 3.835, 25.958], ["Si", 10.886, 9.97, 26.288], ["Si", 12.355, 4.412, 26.442], ["Ti", 6.43, 7.852, 26.663], ["Ti", 7.285, 3.021, 26.473], ["Ti", 14.776, 9.439, 26.622], ["Ti", 14.955, 4.12, 26.705], ["Ti", 4.449, 1.455, 26.615], ["Ti", 10.619, 6.317, 26.597], ["Ti", 11.867, 1.729, 26.527], ["Si", 5.964, 6.566, 28.75], ["Si", 6.647, 1.808, 28.596], ["Si", 14.019, 8.183, 28.75], ["Si", 2.225, 3.401, 28.983], ["Si", 9.503, 9.771, 28.615], ["Si", 10.335, 4.941, 28.675], ["Si", 11.33, 0.269, 28.61], ["Si", 6.936, 9.284, 28.679], ["Si", 7.659, 4.429, 28.631], ["Si", 15.021, 10.815, 28.681], ["Si", 15.771, 5.828, 28.793], ["Si", 4.084, 1.313, 28.97], ["Si", 11.277, 7.564, 28.733], ["Si", 12.276, 2.995, 28.648], ["Ti", 8.606, 7.114, 28.618], ["Ti", 9.499, 2.372, 28.652], ["Ti", 16.703, 8.559, 28.579], ["Ti", 4.911, 3.884, 28.636], ["Ti", 12.238, 10.202, 28.59], ["Ti", 13.131, 5.602, 28.605], ["Ti", 1.424, 0.888, 28.609], ["Si", 5.023, 7.627, 30.787], ["Si", 5.927, 2.884, 30.784], ["Si", 13.154, 9.203, 30.812], ["Si", 13.99, 4.541, 30.872], ["Si", 8.65, 10.771, 30.808], ["Si", 9.547, 6.059, 30.803], ["Si", 10.472, 1.334, 30.796], ["Si", 7.652, 8.138, 30.803], ["Si", 8.544, 3.409, 30.801], ["Si", 15.79, 9.682, 30.787], ["Si", 4.104, 4.947, 30.853], ["Si", 5.02, 0.229, 30.859], ["Si", 12.168, 6.564, 30.797], ["Si", 13.077, 1.867, 30.805], ["Ti", 6.793, 5.497, 30.824], ["Ti", 7.703, 0.809, 30.79], ["Ti", 14.935, 7.084, 30.836], ["Ti", 3.186, 2.378, 30.955], ["Ti", 10.405, 8.681, 30.81], ["Ti", 11.303, 3.954, 30.809], ["Ti", 5.912, 10.246, 30.802]]}, "run_times": ["r²SCAN relaxation of a bulk crystal, in our DFT code (6 atoms): 24 s on 16 vCPUs (AMD EPYC).", "r²SCAN relaxation of a bulk crystal, in our DFT code (2 atoms): 5 s on 8 vCPUs (AMD EPYC).", "r²SCAN relaxation of the bulk crystals on their common plane lattice, in our DFT code (6 atoms): 48 s on 16 vCPUs (AMD EPYC).", "search for the stack's forms with the learned potentials PET-MAD-XS and PET-MAD, 4 runs (286 atoms): 1,552 to 3,963 s each on 16 vCPUs (AMD EPYC).", "r²SCAN relaxation of the stack, in our DFT code, 9 runs (283 to 289 atoms): 48 to 217 s each on one H100.", "r²SCAN single point of a strained bulk crystal, in our DFT code (6 atoms): 82 s on 16 vCPUs (Intel Xeon).", "r²SCAN single point, in our DFT code, 5 runs (181 to 286 atoms): 286 to 812 s each on one H100.", "r²SCAN relaxation of one of the parted halves, in our DFT code, 2 runs (181 atoms): 33 to 56 s each on one H100.", "r²SCAN single point, in our DFT code (181 atoms): 8,919 s on 32 vCPUs (AMD EPYC).", "PBEsol relaxation of a bulk crystal, in our DFT code (6 atoms): 32 s on 16 vCPUs (AMD EPYC).", "PBEsol single point, in our DFT code, 3 runs (105 to 286 atoms): 19 to 89 s each on one H100.", "RPBE relaxation of a bulk crystal, in our DFT code (6 atoms): 37 s on 16 vCPUs (AMD EPYC).", "RPBE single point, in our DFT code, 3 runs (105 to 286 atoms): 22 to 58 s each on one H100.", "r²SCAN relaxation of one of the parted halves, in our DFT code (105 atoms): 220 s on 16 vCPUs (AMD EPYC).", "r²SCAN single point, in our DFT code (105 atoms): 2,259 s on 16 vCPUs (AMD EPYC).", "r²SCAN transmission in our DFT code, 3 runs (517 atoms): 300 to 898 s each on one H100.", "PBEsol transmission in our DFT code (517 atoms): 679 s on one H100.", "LDA transmission in our DFT code (517 atoms): 779 s on one H100."]}